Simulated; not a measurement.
{"formula": "HgP2", "space_group": "P6_3/mmc", "property": "Bader charges", "method": {"name": "r²SCAN+rVV10, with Bader's analysis of the density", "program": "our DFT code", "known_error": "In our tests on over 100 crystals, our DFT code's and VASP's mean charges of an element differed by 0.01 e in the median, and by about 0.3 e at most, in perchlorates, where our DFT code's match a calculation with all the electrons."}, "notes": ["A Bader charge is not an oxidation state: in a salt it's usually smaller, and in an alloy it also counts how the atoms share the space.", "Our own script averages the atoms' charges, and gives any maximum of the density on a bond between two like atoms of a non-metal or metalloid to those atoms.", "The values leave out spin–orbit coupling."], "caution": "The crystal's structure or ground state is in some doubt; see the notes after the results.", "values": {"mean_charges_e": {"Hg": 0.03, "P": -0.01}, "mean_basin_volumes_Å3": {"Hg": 28.5, "P": 19.5}}, "structure": {"cell": {"a": 3.264, "c": 14.633}, "sites": [["Hg", "2b", 0, 0, 0.25], ["P", "4f", "1/3", "2/3", 0.042]], "relaxed_in": "r²SCAN+rVV10", "starting_structure": "a calculated one from the Alexandria database"}, "ground_state": {"method": "r²SCAN+rVV10", "program": "our DFT code", "energy_above_hull_meV_per_atom": 38, "magnetic_order": "none"}, "notes_on_the_results": {"notes": ["The remaining notes are on the crystal's structure and ground state.", "Another structure of this formula, one built by analogy with a form of CdP₂, in space group Pna2_1, lies 34 meV per atom below the crystal.", "In r²SCAN+rVV10, a gap as narrow as this crystal's is often half the real one, or less."]}, "run_times": {"this_property": ["Our DFT code, r²SCAN+rVV10 single point with Bader charges (6 atoms, 432 k-points): 8 s on 4 vCPUs (AMD EPYC)."]}}